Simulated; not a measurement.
{"step": "NH2* + O* → NH* + OH*", "face": "NiSi(111)", "about": "Part of a network of reactions for the thermal atomic layer deposition of NiSi on itself. The slab was cut from the crystal at rev-vdW-DF2's lattice (a = 5.156, b = 3.364, c = 5.600 Å), and is 8.2 Å thick, with its lowest 57% of atoms held and Ni and Si outermost. In rev-vdW-DF2 it had the lowest surface energy, by only 1 to 3%, of 39 endings of 9 low-index faces that aren't polar, each in its smallest cell, at chemical potentials midway between those of the film's equilibria with its two neighbouring solids. In rev-vdW-DF2's tests of this slab with Cl, CO and an adatom, a finer k-mesh than the energies' moved an energy of adsorption by up to 0.01 eV (0.8%), a wider cell (where the site was the same) by 0.009 eV (0.7%), and more held layers by 0.03 eV (2.3%), where the percentages are of those energies' mean size.", "method": "Plane-wave PAW DFT in our DFT code. rev-vdW-DF2 made the structures and vibrations, from starts that learned potentials proposed, and r²SCAN+rVV10, optB88-vdW and RPBE are single points on those structures. optB88-vdW is close kin to rev-vdW-DF2, so their agreement shows little, and RPBE has no dispersion, so it binds large fragments too weakly. A star marks what is adsorbed. Each fragment is alone in its cell on a clean face, where a film that grows is crowded and rough. Energies are electronic, with no zero-point energy unless they say so. The slab is Ni42Si48, with its lowest 51 atoms held, in a cell of 1.16 nm² by 22.5 Å, with a dipole correction. Its k-mesh is 2×2 shifted for structures and 3×3 shifted for energies, which are extrapolated from a Gaussian smearing of 0.2 eV. Each energy had a search for lower electronic states. rev-vdW-DF2's also tested for a magnet, and the other methods have spin only where it found one. Wavenumbers are with the slab held still, so by the reduced mass the stretch of a bond to one of its atoms is too low, by up to about half where that atom is much the lighter. Reactants and products are each at their lowest found, and apart, from runs that aren't among those timed here. Atoms count as bonded within 1.22 times the sum of their covalent radii plus 0.1 Å, and hollows of different stacking aren't told apart.", "search": "The learned potential PET-MAD began 18 scans and 40 guesses with the bonds half made, and refined the lowest, which it also tried at 24 other places. Another learned potential climbed from 32 copies of the lowest tops. DFT tried 2 of the lowest paths, and a lower one may exist. Moves between sites and conformers are taken to be faster than the step. One calculator jumped between all these structures, which is the likely cause of any warning on its trajectory's energy.", "known_errors": ["Against 15 barriers of small molecules on Ru, Rh, Ir and NiAl, derived from measurements (three are those of functionals that match molecular beams, one of them RPBE), the mean absolute error was 0.41 eV (46% of the mean size) in rev-vdW-DF2, 0.50 (55%) in r²SCAN+rVV10, 0.35 (39%) in optB88-vdW and 0.16 (18%) in RPBE. On average rev-vdW-DF2 put the 7 from the gas 0.56 eV (77%) too low, the 5 splittings on the surface 0.29 eV (31%) too low and the 3 recombinations 0.28 eV (22%) too high. In rev-vdW-DF2, 29 differences between them of over 0.2 eV (0.87 on average) were 58% off, and 86% had the right sign. So rev-vdW-DF2 missed our pass mark (0.2 eV and 25%, with differences under 50% off and 85% right in sign). RPBE met it. Trends between faces are barely tested. No measured case had a halogen, a precursor or a large ligand, or was on Mo or a silicide.", "A random 162 steps were searched again on PET-MAD alone, about three times as hard and from another seed. In rev-vdW-DF2 its top was over 0.1 eV lower (about 14% of a typical barrier) in 24, and that much higher in 11. Only 10 of the lower ones were converged saddles that lead to the products, and those were at most 0.5 eV lower.", "As a test of the program alone, VASP made r²SCAN+rVV10 single points on the same structures for 1099 steps of smaller fragments without spin. Its barriers differed from our DFT code's by a mean 0.004 eV (0.6% of their mean size), and by at most 0.03."], "outcome": "In DFT a rough band between a minimum of the reactants and one of the products showed no saddle above both, so the top is the highest minimum on it.", "top_above_the_reactants_eV": {"rev-vdW-DF2": 0.61, "r²SCAN+rVV10": 0.7, "optB88-vdW": 0.65, "RPBE": 0.66, "range": "0.09 eV, 14% of their mean size (0.09 eV without RPBE)"}, "reaction_energy_eV": {"rev-vdW-DF2": 0.3, "r²SCAN+rVV10": 0.31, "optB88-vdW": 0.33, "RPBE": 0.29, "range": "0.04 eV, 13% of their mean size (0.03 eV without RPBE)", "signs": "agree"}, "rates": {"about": "By transition-state theory, at kT/h over the highest in free energy of the top and the two sides, with no tunnelling, diffusion or count of equivalent paths. Where two fragments meet, a constant is per site, and is to be multiplied by both coverages. The adsorbate's atoms vibrate harmonically on a rigid slab, with imaginary modes and those under 50 cm⁻¹ raised to that, which understates the entropy of what is loosely bound.", "°C": [200, 300, 400], "forward": {"rev-vdW-DF2_zero_point_change_to_the_top_eV": 0.0, "rev-vdW-DF2_prefactor_over_the_top_at_300_°C_per_s": "1.3e+12", "log10_rate_constant_per_s": {"rev-vdW-DF2": [5.7, 6.8, 7.6], "r²SCAN+rVV10": [4.7, 6.0, 6.9], "optB88-vdW": [5.2, 6.4, 7.3], "RPBE": [5.2, 6.4, 7.2], "range": [1.0, 0.8, 0.7], "range_without_RPBE": [1.0, 0.8, 0.7]}}, "backward": {"rev-vdW-DF2_zero_point_change_to_the_top_eV": 0.0, "rev-vdW-DF2_prefactor_over_the_top_at_300_°C_per_s": "2.3e+12", "log10_rate_constant_per_s": {"rev-vdW-DF2": [9.0, 9.6, 10.0], "r²SCAN+rVV10": [8.2, 8.9, 9.4], "optB88-vdW": [8.9, 9.5, 9.9], "RPBE": [8.5, 9.1, 9.6], "range": [0.8, 0.7, 0.6], "range_without_RPBE": [0.8, 0.7, 0.6]}}}, "in_rev-vdW-DF2": {"apart": {"NH2*": "N to 1 Si", "O*": "O to 2 Si", "NH*": "N to 2 Si", "OH*": "O to 1 Si"}, "along_the_path": {"before": {"eV_against_the_top_on_the_structures_mesh": 0.0, "parting_N1–H2_Å": 1.12, "forming_H2–O4_Å": 1.5, "bonded": "N to 2 Si; O to 1 Si"}, "top": {"eV_against_the_top_on_the_structures_mesh": 0.0, "parting_N1–H2_Å": 1.12, "forming_H2–O4_Å": 1.5, "bonded": "N to 2 Si; O to 1 Si"}, "after": {"eV_against_the_top_on_the_structures_mesh": -0.42, "parting_N1–H2_Å": 2.04, "forming_H2–O4_Å": 0.99, "bonded": "N to 2 Si; O to 1 Si"}}, "at_the_top": {"bonds_to_the_slab_Å": {"N1–Si(s)": [1.88, 1.89], "O4–Si(s)": [1.59]}, "own_bonds_Å": {"N1–H2": 1.12, "N1–H3": 1.03}, "bader_charge_e": -2.2, "bader_charges_e": {"N1": -1.7, "H2": 0.52, "H3": 0.39, "O4": -1.41}, "work_function_eV": {"clean": 4.92, "with_it": 5.03}, "largest_move_of_a_slab_atom_Å": 0.16, "wavenumbers_cm-1": "127 213 262 392 517 776 793 931 1188 1372 1915 3364", "structure_Å": "N1 0.00 0.00 0.99; H2 0.79 0.64 1.46; H3 -0.62 -0.44 1.68; O4 1.95 1.59 1.58; Si(s) -0.83 1.11 -0.29; Si(s) 0.93 -1.05 -0.26; Si(s) 2.38 1.90 0.09"}}, "notes": ["Another path has a saddle in rev-vdW-DF2, at +0.58 eV from this top."], "run_times": ["a search for a fragment's poses with the learned potential PET-MAD (93 atoms): 218 s on 16 vCPUs (AMD EPYC).", "a search for a step's saddles with the learned potential PET-MAD (94 atoms): 1,097 s on 16 vCPUs (AMD EPYC).", "rev-vdW-DF2 search for a saddle and its ends in our DFT code, with the learned potential PET-MAD choosing the steps (94 atoms): 1,949 s on 16 vCPUs (AMD EPYC).", "rev-vdW-DF2 relaxation of a slab in our DFT code (90 atoms): 40 s on 16 vCPUs (AMD EPYC).", "rev-vdW-DF2 single point on a slab in our DFT code, with a search for lower electronic states, 3 runs (90 to 94 atoms): 17 to 266 s each on 16 vCPUs (AMD EPYC).", "r²SCAN+rVV10 single point on a slab in our DFT code, with a search for lower electronic states, 2 runs (90 to 94 atoms): 106 to 138 s each on 16 vCPUs (AMD EPYC).", "optB88-vdW single point on a slab in our DFT code, with a search for lower electronic states, 2 runs (90 to 94 atoms): 37 to 43 s each on 16 vCPUs (AMD EPYC).", "RPBE single point on a slab in our DFT code, with a search for lower electronic states, 2 runs (90 to 94 atoms): 27 to 44 s each on 16 vCPUs (AMD EPYC).", "searches for saddles and their ends with a learned potential, and not DFT (94 atoms): 7 s on one shared H100.", "rev-vdW-DF2 force constants of an adsorbate by finite differences in our DFT code (94 atoms): 389 s on 16 vCPUs (AMD EPYC)."]}